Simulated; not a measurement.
{"formula": "ScZrFe2Ge2C", "space_group": "Cm", "property": "plasma frequency and Fermi velocity", "method": {"name": "r²SCAN", "program": "The DFT code and BoltzTraP2 26.3.1", "known_error": "In our tests on 28 metals, its plasma frequencies missed the measured ones by 13% in the median and were mostly too high, most of all in the magnets Fe and FeSn, at 1.7 and 2.6 times the measured."}, "notes": ["BoltzTraP2 interpolated the bands from 764 irreducible k-points. The sums over the Fermi surface are at 300 K, without spin–orbit coupling. The plasma frequency is Drude's, unscreened. All electrons are taken to have one mean free path λ, which isn't calculated. Correlations that make electrons heavier are left out.", "These are the figures of the magnetic order that is given, and can change much with that order.", "The remaining notes are on the crystal's structure and ground state.", "r²SCAN puts the magnetic metals Cr, Fe and Co too low in energy beside many of their compounds, so one that has been made can seem unstable, most of all where that element is among its competing phases.", "A non-collinear magnetic order, of which none was calculated, may be lower.", "r²SCAN can give a metal moments that are too large, or that the real one lacks, and can choose the wrong order."], "values": {"plasma_frequency_eV": 2.3, "rms_fermi_velocity_1e5_m_per_s": 2.98, "resistivity_times_mean_free_path_1e-16_ohm_m2": 29.3, "lowest_plasma_frequency_eV": 2.06, "highest_plasma_frequency_eV": 2.47, "resistivity_times_mean_free_path_along_best_axis_1e-16_ohm_m2": 25.8, "resistivity_times_mean_free_path_along_worst_axis_1e-16_ohm_m2": 33.4}, "structure": {"cell": {"a": 10.312, "b": 3.621, "c": 6.66, "beta": 123.89}, "sites": [["Sc", "2a", 0, 0, 0], ["Zr", "2a", 0.121, 0, 0.5577], ["Fe", "2a", 0.3581, 0, 0.1983], ["Fe", "2a", 0.7638, 0, 0.3595], ["Ge", "2a", 0.4163, 0, 0.6215], ["Ge", "2a", 0.7047, 0, 0.9401], ["C", "2a", 0.5623, 0, 0.2845]], "relaxed_in": "r²SCAN", "starting_structure": "a calculated one from the Open Quantum Materials Database"}, "ground_state": {"method": "r²SCAN", "program": "dft", "energy_above_hull_meV_per_atom": 52, "magnetic_order": "antiferromagnetic"}, "notes_on_the_results": {"notes": ["The plasma frequency is 2.47 eV at 14° from the normal to the ab plane, 2.36 along b and 2.06 at 14° from a, with a root mean square of 2.30. On their own k-mesh, these sums have 0.34 states per eV and atom at the Fermi level.", "The resistivity times λ is 25.8 × 10⁻¹⁶ Ω m² at 15° from c, 29.6 along b and 33.4 at 15° from the normal to the bc plane, with a harmonic mean of 29.3."]}, "run_times": {"this_property": ["r²SCAN single point with band energies, 6 runs (14 atoms, 540 k-points, spin-polarised): from 63 s (bands at 124 k-points) to 2.5 min (bands at 307 k-points) on 16 vCPUs, summing to 9.8 min.", "BoltzTraP2, band interpolation and Boltzmann transport, 3 runs (14 atoms, 10 bands): from 4 s (124 irreducible k-points) to 8 s (764 irreducible k-points) on 4 vCPUs (AMD EPYC), summing to 17 s.", "Together these used 2.6 vCPU-hours."]}}